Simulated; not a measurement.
{"title": "A matched pair for the selective deposition of TaN: Ta(NMe₂)₅, with no inhibitor, on Cu(111) and on Al₂O₃", "precursor": "Ta(NMe₂)₅ [pentakis(dimethylamido)tantalum]", "series": ["Selective deposition: each precursor, with no inhibitor, on two surfaces. The first is bare Cu(111), and the second is amorphous Al₂O₃ with 7.2 OH per nm²", "Selective deposition: Ta(NMe₂)₅ [pentakis(dimethylamido)tantalum], with no inhibitor, on two surfaces. The first is bare Cu(111), and the second is each member in turn"], "method": "Plane-wave PAW DFT, on periodic slabs. Learned potentials quenched any glass and proposed the poses and paths, and r²SCAN+rVV10 refined the lowest, so it gives the structures, bond lengths and charges. The other functionals' energies are single points on those structures, with hybrids only where the slab has a gap. A lower pose or path may exist, and only a few sorts of first reaction were searched.", "known_errors": "Such calculations failed our test of whether they predict a measured selectivity. A kinetic rule, which we fixed beforehand, turned their energies into a call of growth on one surface, on the other, or with no selectivity. It was right for 22 of 50 published cases (44%), where always saying “no selectivity” is right for 25. Of the 25 selective cases it got 6 and had 3 backwards, and it called 9 of the other 25 selective. Where all the functionals agreed it was right for 19 of 38. On 24 further cases it got 11, as does that same guess. This tests the slabs, the energies and that rule together, and says nothing of any one energy's accuracy. The simpler comparisons of rates that are given here weren't tested themselves, and neither they nor the methods' agreement should be read as a forecast of whether or where a film grows. Each surface is one small, ideal patch, which is taken to stay as it is. A rate is that of the most reactive site that was found, however scarce, so a face with few such sites can seem as reactive as one with many. Steps, grain boundaries, dirt, later reactions, the precursor's decomposition in the gas and the growth of nuclei are left out, so a ratio of first steps' rates isn't a film's selectivity. This method's transition states missed our check against measurements: r²SCAN+rVV10 put 18 of 19, mostly of small molecules on silicon and metals, lower against the gas than experiments do, and was off by 0.38 eV on average (76% of their mean size, or 3.7 decades in a rate at 250 °C), and rev-vdW-DF2 by 0.30 eV (59%). A second check judged r²SCAN+rVV10's mean errors by pass marks that we fixed beforehand. Its measurements are mostly of small molecules, and its desorptions mostly of weakly bound ones, near 200 K. The 55 free-energy barriers to desorption from metals were 22% off, mostly too high, which passes, but is no better than guessing one value for all (rev-vdW-DF2 was 30% off, mostly too low, and misses). Without Au and Ag r²SCAN+rVV10's error is 32%, which would miss. The 31 on bare oxides and graphite were 18% off, which passes (rev-vdW-DF2 was 29% off, and misses). The 20 prefactors of desorption were 1.5 decades off, mostly too high, which only just passes, but is no better than guessing one value for all. The 16 free-energy barriers to a first reaction on metals were 26% off, mostly too low, which misses (rev-vdW-DF2 was 26% off, mostly too low, and misses). The 14 free-energy barriers to a layer's decomposition on metals were 51% off, mostly too high, which misses, and is no better than guessing one value for all (rev-vdW-DF2 was 50% off, and misses). The worst was four times too high, in a perfect layer that left its fragments no free site, and 3 more layers gave no value. The 10 chances that a precursor reacts at a collision were 4.2 decades off, too high in 8, which misses, and is no better than guessing one value for all (rev-vdW-DF2 was 4.0 decades off, too high in 8, and misses). About half of those references are our estimates from the dose that saturates a face, whereas the calculation is for its best site. The 12 chances that H₂ or CH₄ reacts at a collision with a metal were 1.6 decades off, too high in 12, which passes (rev-vdW-DF2 was 1.0 decades off, too high in 10, and passes). The 43 full layers' densities were 27% off, which misses. On metals the outcome was right for 42 of 43 molecules that react on heating, and 18 of 27 that leave whole, which misses. Another 5 of its slowest cases hadn't ended. No rate was checked for a precursor of Mo, Ru or Hf, on a native oxide, or for any precursor on a layer. The Al₂O₃ slab isn't in its lowest form. The values here count from the slab as it was prepared, unless they say otherwise.", "definitions": "Energies are electronic ones, in eV, with no zero-point term. A binding energy, a top and a reaction energy count from the surface and the molecule apart, and are negative where they lie lower. A reaction's top is its highest saddle, or what stands in for one, and its products may lie higher still. Its barrier is that top above the whole molecule's bound state, as it's given. No barrier was searched between that state and the gas or a path's start, so the desorption barrier is taken as the binding's size. A reaction's values are those of the site where its path was followed, and its product may lie lower at another. A table of the fastest reaction's rates takes each method's own fastest at each temperature. A star marks what is bound to the surface, and ·H a molecule or ligand that has taken up a hydrogen.", "rates": {"about": "Rates are by transition-state theory, from each named method's energies on r²SCAN+rVV10's structures, with a value for each temperature. The spread is the range of the methods' logarithms. rev-vdW-DF2 and optB88-vdW are close kin, so their agreement shows little. Gases are ideal, with their translation, rigid rotation, symmetry number and spin. Calculated vibrations are r²SCAN+rVV10's harmonic ones, of the whole molecule and of the surface's light atoms that it engages. A small imaginary one counts as real, and any under 50 cm⁻¹ is raised to that. Estimated vibrations come from a rule of ours, which turns a gas's rigid motions into soft vibrations and is fitted to calculated ones, so their prefactors are only typical ones. On 919 calculated states, most of them outside that fit, it misses the free energy's thermal part by 12% on average (about 13-fold in a rate at 280 °C), and by far more with bulky ligands, so it's shifted to match a like calculated state where there is one. Every site is taken to cover 0.2 nm², to match the calculated one, to ignore its neighbours and to trap each molecule that strikes it while it's empty. Desorption follows from that by detailed balance. “At once” marks a constant over kT/h, about 10¹³ s⁻¹, where this theory fails and no spread is given. A reaction's rate is how fast an unreacted site is converted for good, if that were its only reaction. A product can fall back until its by-product leaves, or until a further step uses it up, which is assumed to take a second. Only the time that a site spends unreacted is counted, so a rate can exceed that step's. An H atom that splits off an arriving molecule on a metal is assumed not to return. The rate includes the wait for a molecule, so it can't exceed the collisions, and methods that all reach that limit may still differ on the barrier. Tunnelling, other conformers and a weakly bound molecule's free gliding are left out, so the spread isn't the whole error. These are single steps on an ideal face, and not rates of growth.", "celsius": [150, 250, 350], "pressures_Pa": {"precursor": 10}}, "surfaces": {"Cu(111)": {"is": "bare Cu(111)", "work_function_eV": {"r²SCAN+rVV10": 4.93}}, "Al₂O₃": {"is": "amorphous Al₂O₃ with 7.2 OH per nm²", "note": "This is one patch of 1.1 nm² of one glass, whose sites differ from each other and from other patches'.", "slab's_band_edges_from_the_vacuum_eV": {"r²SCAN+rVV10": {"highest_filled": -6.72, "lowest_empty": -2.14}, "HSE06-D3(BJ)": {"highest_filled": -7.6, "lowest_empty": -1.92}}}}, "precursor_on_the_clean_surfaces": {"Cu(111)": {"cell": "0.88 nm², 64 atoms before the gas, 4×4 k-points and 510 eV", "doubts": ["Some of these results are doubtful; see the notes after them."], "whole_molecule": {"held_by": "no bond or hydrogen bond, going by distances", "shortest_distances_Å": {"its H to the face's Cu": 2.33}, "bader_charge_of_the_bound_molecule_e": 0.0, "binding_energy_eV": {"r²SCAN+rVV10": -1.32, "rev-vdW-DF2": -1.03, "optB88-vdW": -1.34, "spread": "0.31 eV (23%)"}, "vibrations": "calculated", "desorption": {"log10_prefactor_per_second_at_250_C": 18.3, "log10_rate_constant_per_second": {"r²SCAN+rVV10": [2.8, 5.8, 7.8], "rev-vdW-DF2": [6.3, 8.6, 10.1], "optB88-vdW": [2.6, 5.6, 7.6], "spread": [3.7, 3.0, 2.5]}}}, "fastest_reaction_by_r²SCAN+rVV10_at_250_C": {"equation": "Ta(NMe₂)₅ → C₁₀H₂₉N₅Ta* + H*, by C–H scission", "doubts": ["Some of these results are doubtful; see the notes after them."], "sort": "scission of one of its C–H bonds", "lengths_at_its_top_Å": {"C–H, parting": 1.8}, "bader_charge_of_the_gas's_atoms_at_its_end_e": -0.24, "barrier_eV": {"r²SCAN+rVV10": 0.67, "rev-vdW-DF2": 0.69, "optB88-vdW": 0.75, "spread": "0.08 eV (12%)"}, "top_eV": {"r²SCAN+rVV10": -0.65, "rev-vdW-DF2": -0.34, "optB88-vdW": -0.59, "spread": "0.31 eV (48%)"}, "reaction_energy_eV": {"r²SCAN+rVV10": -0.87, "rev-vdW-DF2": -0.47, "optB88-vdW": -0.72, "spread": "0.40 eV (46%)"}, "vibrations": "calculated", "log10_prefactor_per_second_at_250_C": 12.7, "notes_on_the_results": {"doubts": ["By r²SCAN+rVV10 at 250 °C its H could return within a second, so its rate holds only if that H is carried off.", "On its path the molecule comes near its periodic image, so the values include that contact."]}}, "log10_rate_of_the_fastest_reaction_per_site_per_second": {"r²SCAN+rVV10": [4.1, 4.0, 3.8], "rev-vdW-DF2": [3.2, 2.3, 1.7], "optB88-vdW": [4.0, 4.0, 3.5], "spread": [0.9, 1.7, 2.1]}, "other_reactions": [{"equation": "Ta(NMe₂)₅ → Ta(NMe₂)₄* + NMe₂*", "doubts": ["Some of these results are doubtful; see the notes after them."], "r²SCAN+rVV10": {"top_eV": -0.1, "reaction_energy_eV": -0.8}, "notes_on_the_results": {"doubts": ["At 250 °C its product mostly falls back.", "On its path the molecule comes near its periodic image, so the values include that contact."]}}], "notes_on_the_results": {"doubts": ["The bound molecule comes within 2.6 Å of its periodic image, so its energy includes that contact."]}}, "Al₂O₃": {"cell": "1.11 nm², 111 atoms before the gas, 1×1 k-points and 540 eV", "doubts": ["Some of these results are doubtful; see the notes after them."], "whole_molecule": {"held_by": "1 bond between its Ta and the face's O and 1 bond between its N and the face's Al", "shortest_distances_Å": {"its Ta to the face's O": 2.1, "its N to the face's Al": 1.99}, "its_most_stretched_bond": "Ta–N, by 19%", "bader_charge_of_the_bound_molecule_e": -0.09, "binding_energy_eV": {"r²SCAN+rVV10": -1.66, "rev-vdW-DF2": -1.31, "optB88-vdW": -1.79, "HSE06-D3(BJ)": -1.68, "ωB97M-V": -1.86, "spread": "0.55 eV (33%)"}, "vibrations": "calculated", "desorption": {"log10_prefactor_per_second_at_250_C": 22.2, "log10_rate_constant_per_second": {"r²SCAN+rVV10": [4.0, 7.5, 9.9], "rev-vdW-DF2": [8.2, 10.9, 12.7], "optB88-vdW": [2.5, 6.3, 8.8], "HSE06-D3(BJ)": [3.8, 7.3, 9.7], "ωB97M-V": [1.7, 5.6, 8.3], "spread": [6.5, 5.3, 4.4]}}}, "fastest_reaction_by_r²SCAN+rVV10_at_250_C": {"equation": "O–H* + Ta(NMe₂)₅ → O–Ta(NMe₂)₄* + HNMe₂", "sort": "exchange of its NMe₂ with the face's O–H", "lengths_at_its_top_Å": {"O–H, parting": 1.09, "H–N, forming": 1.5, "Ta–O, forming": 2.15}, "barrier_eV": {"r²SCAN+rVV10": 0.41, "rev-vdW-DF2": 0.29, "optB88-vdW": 0.38, "HSE06-D3(BJ)": 0.31, "ωB97M-V": 0.58, "spread": "0.29 eV (71%)"}, "top_eV": {"r²SCAN+rVV10": -1.25, "rev-vdW-DF2": -1.03, "optB88-vdW": -1.42, "HSE06-D3(BJ)": -1.37, "ωB97M-V": -1.29, "spread": "0.39 eV (31%)"}, "reaction_energy_with_the_by_product_in_the_gas_eV": {"r²SCAN+rVV10": -1.4, "rev-vdW-DF2": -1.19, "optB88-vdW": -1.45, "HSE06-D3(BJ)": -1.57, "ωB97M-V": -1.48, "spread": "0.38 eV (27%)"}, "desorption_barrier_of_the_by_product_eV": {"r²SCAN+rVV10": 0.89, "rev-vdW-DF2": 0.78, "optB88-vdW": 0.97, "HSE06-D3(BJ)": 0.83, "ωB97M-V": 0.97, "spread": "0.19 eV (21%)"}, "vibrations": "calculated", "log10_prefactor_per_second_at_250_C": 15.1}, "log10_rate_of_the_fastest_reaction_per_site_per_second": {"r²SCAN+rVV10": [4.1, 4.1, 4.0], "rev-vdW-DF2": [4.1, 4.1, 4.0], "optB88-vdW": [4.1, 4.1, 4.0], "HSE06-D3(BJ)": [4.1, 4.1, 4.0], "ωB97M-V": [4.1, 4.1, 4.0], "spread": [0.0, 0.0, 0.0]}, "other_reactions": [{"equation": "Ta(NMe₂)₅ → Ta(NMe₂)₄* + NMe₂*", "doubts": ["Some of these results are doubtful; see the notes after them."], "r²SCAN+rVV10": {"top_eV": 1.26, "reaction_energy_eV": -2.0}, "notes_on_the_results": {"doubts": ["Another proposed path, which might be lower, came to nothing in DFT.", "One of its bonds parts where no saddle was located, so its saddle is that of another stage.", "On its path the molecule comes near its periodic image, so the values include that contact.", "Its reaction energy is that of a lower form of the product, to which no way was calculated."]}}], "notes_on_the_results": {"doubts": ["The bound molecule comes within 2.7 Å of its periodic image, so its energy includes that contact.", "The face has rearranged under the bound molecule, in that 1 of its Al–O bonds parted. The binding includes that, and no barrier to it was searched for."]}}}, "comparison": {"about": "These are calculated steps on ideal slabs, and no forecast of whether or where a film grows, even where the methods agree. A rule that we built on such steps called 22 of 50 published cases of selective deposition rightly (44%), where always saying “no selectivity” gets 25. What follows comes from the same states as the rates above. The precursor's uptake is how often an empty site gains it for at least a second. Where the bound molecule stays that long, every collision is assumed to count, less any that a calculated saddle before that state turns back. Otherwise it's the collisions times the chance of its likeliest reaction that leaves its central atom there. It has a range where a product can fall back or carry that atom off, or where the whole molecule, if it ignored its neighbours, would fill most sites but leaves within a second, as the further step that uses that state up takes a second or no time. Where r²SCAN+rVV10 has a by-product leave within that second, its calculated exit is the further step, and gives no range.", "log10_of_the_precursor's_uptake_on_Cu(111)_over_that_on_Al₂O₃": {"r²SCAN+rVV10": [0.0, 0.0, -0.2], "rev-vdW-DF2": [-0.9, -1.8, -2.3], "optB88-vdW": [0.0, -0.1, -0.5], "spread": [0.9, 1.8, 2.1]}, "at_250_C": "By r²SCAN+rVV10, on Cu(111) the precursor is taken up by reacting (Ta(NMe₂)₅ → C₁₀H₂₉N₅Ta* + H*, by C–H scission), at about 10^4 s⁻¹. On Cu(111) that holds only if the H that it loses doesn't return, which is unlikely unless it reacts further, as the step is uphill in free energy even with that H gone as H₂. On Al₂O₃ the precursor is taken up by reacting (O–H* + Ta(NMe₂)₅ → O–Ta(NMe₂)₄* + HNMe₂), at about 10^4 s⁻¹. Its calculated uptake is within tenfold on the two by r²SCAN+rVV10 and optB88-vdW, but at least tenfold faster on Al₂O₃ by rev-vdW-DF2. It's over 1 s⁻¹ on both by all 3 methods."}, "run_times": {"about": "Measured hours of all the calculations that this pair draws on, most of which other records share. A card is a GPU.", "programs": ["dft", "dft", "PET-MAD-S 1.6.0", "dft-python", "simple-dftd3 1.7"], "r²SCAN+rVV10": {"core_hours": 844.56}, "rev-vdW-DF2": {"core_hours": 36.88}, "optB88-vdW": {"core_hours": 36.09}, "HSE06-D3(BJ)": {"core_hours": 18.04, "card_hours": 0.01}, "ωB97M-V": {"core_hours": 82.57, "card_hours": 0.01}, "searches, and other runs": {"core_hours": 264.74, "card_hours": 0.14}}}